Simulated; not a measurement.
{"formula": "Li6O(AsO4)I", "space_group": "F-43m", "property": "refractive index and optical absorption", "method": {"name": "r²SCAN by independent particles, moved to HSE06's gap, without excitons, local fields, phonons or spin–orbit coupling", "program": "dft", "known_error": "In our tests on 54 crystals with direct gaps over 1.2 eV, it missed the refractive index measured below the gap by 3% on average, while Abbe numbers were about a quarter too high, and absorption near the edge was often only half the measured."}, "notes": ["The remaining notes are on the crystal's structure and ground state.", "The gap in r²SCAN is typically 20 to 30% too narrow, by our tests."], "caution": "Some of these results are doubtful; see the notes after them.", "values": {"refractive_index_at_long_wavelengths": 1.76, "electronic_permittivity": 3.09, "refractive_index_at_589_nm": 1.78, "abbe_number": 43, "onset_of_direct_absorption_at_1_per_μm_eV": 5.44, "onset_above_band_gap_eV": 0.11, "onset_of_direct_absorption_at_10_per_μm_eV": 6.62, "direct_absorption_at_589_nm_per_μm": 0, "efficiency_of_an_ideal_solar_cell_0.5_μm_thick_by_direct_absorption_percent": 0.0}, "structure": {"cell": {"a": 8.552}, "sites": [["Li", "24f", 0.2325, 0, 0], ["As", "4c", 0.25, 0.25, 0.25], ["O", "4a", 0, 0, 0], ["O", "16e", 0.3643, 0.3643, 0.3643], ["I", "4d", 0.75, 0.75, 0.75]], "relaxed_in": "r²SCAN", "starting_structure": "a calculated one, made by putting other elements into a structure from the Materials Project or the Crystallography Open Database and relaxing it with the learned potential PET-OMat"}, "ground_state": {"method": "r²SCAN", "program": "dft", "energy_above_hull_meV_per_atom": 23, "magnetic_order": "none"}, "notes_on_the_results": {"notes": ["Every transition is moved up by 0.99 eV, which makes the least direct gap 5.43 eV, as in HSE06. The band gap in HSE06 is 5.34 eV, and without phonons nothing is absorbed between the two.", "The transition across r²SCAN's least direct gap, at Γ, is allowed: its Kane energy 2|p|²/m is 2.88 eV, as a mean over polarisations. That is summed over the 3 transitions within about 0.03 eV of the lowest.", "Up to 12 eV, the mean ε₂, smoothed by 0.1 eV, has 5 peaks, of which the lowest in energy and the most prominent are 2.3 at 7.3 eV, 3.9 at 8.3 eV, 6.2 at 9.6 eV and 6.1 at 10.2 eV.", "Spin–orbit coupling, which is left out, narrows the least direct gap by 0.16 eV, and may move the onsets by as much.", "The onsets share the error of HSE06's gap. In our tests on crystals other than halides to which it gave 4 to 6 eV, HSE06 missed 14 measured band gaps by 0.4 eV on average, nearly always too narrow, and 28 edges of absorption by as much, either way.", "The remaining notes are on the crystal's structure and ground state.", "The competing phase LiI in space group P6_3mc has its ions in tetrahedra, and isn't the usual form, which is rock salt."]}, "run_times": {"this_property": ["HSE06 single point with band energies (13 atoms, 3×3×3 k-mesh, bands at 4 k-points): 5 s on 16 vCPUs (AMD EPYC).", "r²SCAN single point with independent-particle optics (13 atoms, 5×5×5 k-mesh, 76 bands, k·p interpolation between the k-points): 24 s on 4 vCPUs (Intel Xeon).", "r²SCAN single point with independent-particle optics (13 atoms, 5×5×5 k-mesh, 1 k-point for the optics, 22 empty bands): 10 s on 4 vCPUs (Intel Xeon).", "Together these used 3.6 vCPU-minutes."]}}